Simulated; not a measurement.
{"formula": "Tl2TiCl2F4", "space_group": "C2/m", "property": "Bader charges", "method": {"name": "r²SCAN, with Bader's analysis of the density", "program": "our DFT code", "known_error": "In our tests on over 100 crystals, our DFT code's and VASP's mean charges of an element differed by 0.01 e in the median, and by about 0.3 e at most, in perchlorates, where our DFT code's match a calculation with all the electrons."}, "notes": ["A Bader charge is not an oxidation state: in a salt it's usually smaller, and in an alloy it also counts how the atoms share the space.", "Our own script averages the atoms' charges, and gives any maximum of the density on a bond between two like atoms of a non-metal or metalloid to those atoms.", "The values leave out spin–orbit coupling.", "The remaining notes are on the crystal's structure and ground state.", "The gap of a halide in r²SCAN is typically 25 to 35% too narrow, by our tests."], "values": {"mean_charges_e": {"Tl": 0.85, "Ti": 2.42, "Cl": -0.65, "F": -0.71}, "mean_basin_volumes_Å3": {"Tl": 29.1, "Ti": 7.0, "Cl": 28.1, "F": 15.6}}, "structure": {"cell": {"a": 11.573, "b": 6.155, "c": 5.175, "beta": 94.12}, "sites": [["Tl", "4i", 0.3567, 0, 0.3372], ["Ti", "2a", 0, 0, 0], ["Cl", "4i", 0.1865, 0, 0.8182], ["F", "8j", 0.0519, 0.2158, 0.2291]], "relaxed_in": "r²SCAN", "starting_structure": "a calculated one from the Alexandria database"}, "ground_state": {"method": "r²SCAN", "program": "our DFT code", "energy_above_hull_meV_per_atom": 29, "magnetic_order": "none"}, "run_times": {"this_property": ["Our DFT code, r²SCAN single point with Bader charges (9 atoms, 216 k-points): 29 s on 4 vCPUs (Intel Xeon)."]}}